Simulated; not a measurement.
{"formula": "La5Re2O12", "space_group": "C2/m", "property": "magnetic ground state among collinear orders", "method": {"name": "r²SCAN", "program": "dft", "known_error": "On insulators without a U in our tests, it told rightly whether a magnet has a net moment or is an antiferromagnet in 124 of 135, missed measured ordered moments by 0.4 μB on average, and gave an order to 9 of 22 that really have none. Its competing phases and elements may have used any of our builds. Put on one zero, their energies agreed within 0.13 meV per atom in nine of ten, but about one magnetic run in fifty ended in another state."}, "notes": ["The moments are spins alone, and a site's is that within a sphere whose radius is about 0.4 of its atom's shortest bond. That holds only a third to three quarters of a 4d or 5d ion's spin.", "A label such as O4 counts that element's sites, in the structure's order.", "The values with spin–orbit coupling rest on a further run, with no atom moved and the spins started along c. All the others leave it out.", "The magnetic orders were compared without spin–orbit coupling, which is strong on Re, and can change which is lowest."], "caution": "Some of these results are doubtful; see the notes after them.", "values": {"magnetic_order": "antiferromagnetic", "kind_of_order_is_decided_in_this_method": true, "net_moment_μB_per_formula_unit": 0.0, "site_moments_μB": {"Re": [0.53, -0.53], "O4": [0.07, -0.07]}, "with_spin_orbit": {"sizes_of_spin_moments_μB": {"Re": 0.5}}, "without_it_on_the_same_k_points": {"sizes_of_spin_moments_μB": {"Re": 0.53}}, "list_of_orders": [{"order": "the ground state's order (spins opposed in all of the Re–Re pairs at 2.43 Å, none at 3.34 Å, half at 6.57 Å and all at 8.00 Å)", "energy_meV_per_magnetic_atom": -17.8}, {"order": "spins opposed in all of the Re–Re pairs at 2.43 Å, none at 3.34 Å, half at 6.57 Å and none at 8.00 Å", "energy_meV_per_magnetic_atom": -16.8}, {"order": "spins opposed in none of the Re–Re pairs at 2.43 Å, none at 3.34 Å, all at 6.57 Å and all at 8.00 Å (0.2 μB on Re)", "energy_meV_per_magnetic_atom": -2.9}, {"order": "spins opposed in none of the Re–Re pairs at 2.43 Å, none at 3.34 Å, all at 6.57 Å and none at 8.00 Å (0.2 μB on Re)", "energy_meV_per_magnetic_atom": -2.5}, {"order": "parallel spins (0.2 μB on Re)", "energy_meV_per_magnetic_atom": 0}]}, "structure": {"cell": {"a": 13.101, "b": 5.787, "c": 7.988, "beta": 107.86}, "sites": [["La", "2a", 0, 0, 0], ["La", "4i", 0.3098, 0, 0.146], ["La", "4i", 0.3142, 0, 0.6686], ["Re", "4h", 0, 0.2143, 0.5], ["O", "4i", 0.0013, 0, 0.695], ["O", "4i", 0.4991, 0, 0.3392], ["O", "8j", 0.1564, 0.2508, 0.0787], ["O", "8j", 0.1562, 0.2455, 0.5762]], "relaxed_in": "r²SCAN", "starting_structure": "a calculated one from the Alexandria database"}, "ground_state": {"method": "r²SCAN", "program": "dft", "energy_above_hull_meV_per_atom": 41}, "notes_on_the_results": {"notes": ["By their coarse meshes of k-points, the list's energies can be several meV off.", "Spins are opposed in all of the Re–Re pairs at 2.48 Å and in none at 3.31 Å. The spins form (1 1 −1) layers 2.0 to 2.6 Å apart, two up and two down.", "This is the lowest state found from 14 collinear starts. The list's distances and energies, per Re, are from rougher runs with fewer k-points, on the structure relaxed from parallel spins. With the two compared states relaxed and with the full k-points, this state lies 25 meV per Re below parallel spins. The list leaves out further states, from −1.6 up.", "Without a U, the gap in r²SCAN of a compound with moments on an open d shell can be several times too narrow."]}}